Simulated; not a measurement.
{"formula": "C13H15FN2O3", "space_group": "P-1", "property": "effective masses", "method": {"name": "r²SCAN+rVV10 without spin–orbit coupling or phonons, as the bare bands' conductivity masses, averaged over each edge's carriers at 300 K", "program": "The DFT code and BoltzTraP2 26.3.1"}, "notes": ["A carrier's mass is the harmonic mean over directions.", "The distance to the next band is the least at one k-point, among the states within 0.1 eV of the edge.", "A density-of-states mass gives the effective density of states at 300 K, and can lie under the conductivity mass where a band isn't parabolic.", "Values are capped at 50 mₑ. A heavier mass is only rough, and the interpolation's noise can make it far too light.", "Coordinates of k are in the reciprocal axes of the conventional cell.", "The remaining notes are on the crystal's structure and ground state.", "In a crystal of molecules, the gap in r²SCAN+rVV10 was typically 35 to 45% narrower than by G₀W₀ in our tests."], "structure": {"cell": {"a": 6.533, "b": 7.855, "c": 12.06, "alpha": 78.7, "beta": 80.45, "gamma": 80.96}, "sites": [["C", "2i", 0.0065, 0.1485, 0.3211], ["C", "2i", 0.038, 0.8804, 0.7818], ["C", "2i", 0.1121, 0.1429, 0.1226], ["C", "2i", 0.1515, 0.3991, 0.824], ["C", "2i", 0.1977, 0.1941, 0.3325], ["C", "2i", 0.2, 0.3587, 0.6179], ["C", "2i", 0.2619, 0.4341, 0.9175], ["C", "2i", 0.3057, 0.1898, 0.1315], ["C", "2i", 0.3025, 0.3893, 0.714], ["C", "2i", 0.3482, 0.212, 0.2371], ["C", "2i", 0.4014, 0.7012, 0.1683], ["C", "2i", 0.5038, 0.7398, 0.264], ["C", "2i", 0.4804, 0.1992, 0.0335], ["H", "2i", 0.0216, 0.5025, 0.8074], ["H", "2i", 0.0795, 0.1207, 0.0418], ["H", "2i", 0.0876, 0.2744, 0.8511], ["H", "2i", 0.0659, 0.4582, 0.6027], ["H", "2i", 0.1875, 0.9172, 0.7885], ["H", "2i", 0.1584, 0.4329, 0.9981], ["H", "2i", 0.2292, 0.2114, 0.4145], ["H", "2i", 0.1467, 0.23, 0.6379], ["H", "2i", 0.2729, 0.8019, 0.1469], ["H", "2i", 0.3131, 0.5643, 0.8928], ["H", "2i", 0.3409, 0.5748, 0.1944], ["H", "2i", 0.3131, 0.3642, 0.54], ["H", "2i", 0.3922, 0.7369, 0.3423], ["H", "2i", 0.4996, 0.2434, 0.2453], ["H", "2i", 0.5504, 0.8713, 0.24], ["O", "2i", 0.1236, 0.8158, 0.4943], ["O", "2i", 0.3121, 0.9294, 0.5853], ["O", "2i", 0.3501, 0.8916, 0.9525], ["N", "2i", 0.1549, 0.8672, 0.5792], ["N", "2i", 0.4455, 0.3054, 0.9343], ["F", "2i", 0.3719, 0.5588, 0.6785]], "relaxed_in": "r²SCAN+rVV10", "starting_structure": "a measured one from the Crystallography Open Database"}, "values": {"electron_mass_mₑ": 26, "electron_masses_by_direction_mₑ": {"at 4° from [01−1]": 12, "at 24° from b": 48, "at 11° from the normal to the bc plane": "over 50"}, "electron_density_of_states_mass_mₑ": 12, "effective_density_of_conduction_states_at_300_K_per_cm3": 1.1e+21, "conduction_bottom_at": "zone-boundary point k = (0.5, 0.5, 0.5)", "distance_to_the_next_conduction_band_eV": 0.14, "hole_mass_mₑ": 12, "hole_masses_by_direction_mₑ": {"at 5° from b": 5.9, "at 4° from a": 12, "normal to the ab plane": "over 50"}, "hole_density_of_states_mass_mₑ": 8.0, "effective_density_of_valence_states_at_300_K_per_cm3": 5.7e+20, "valence_top_at": "zone-boundary point k = (0.5, 0.5, 0)", "distance_to_the_next_valence_band_eV": 0.11}, "ground_state": {"method": "r²SCAN+rVV10", "program": "dft", "energy_above_hull_meV_per_atom": 284, "magnetic_order": "none"}, "notes_on_the_results": {"notes": ["Electrons, whose edge lies at the zone-boundary point k = (0.5, 0.5, 0.5): 12.1 mₑ at 4° from [01−1], 47.7 at 24° from b and 96 at 11° from the normal to the bc plane, with a harmonic mean of 26.3. Their density-of-states mass, with all bands and valleys, is 12.2 mₑ. At the edge's own wavevector, the next band lies 0.22 eV higher. Among the states within 0.1 eV of the edge, that vertical distance falls to about 0.14 eV.", "The valence band comes within 0.02 eV of its top at the zone-boundary point k = (0.5, 0.5, 0.5) too.", "Holes, whose edge lies at the zone-boundary point k = (0.5, 0.5, 0): 5.87 mₑ at 5° from b, 12.2 at 4° from a and 750 normal to the ab plane, with a harmonic mean of 11.8. Their band comes within 0.02 eV of that edge at the zone-boundary point k = (0.5, 0.5, 0.5), where the gap counts as direct. Their density-of-states mass, with all bands and valleys, is 8.03 mₑ. At the edge's own wavevector, the next band lies 0.27 eV lower. Among the states within 0.1 eV of the edge, that vertical distance falls to about 0.11 eV.", "The remaining notes are on the crystal's structure and ground state.", "Its volume ends 8% smaller than in the measured structure from which it began. The calculation leaves out thermal and zero-point expansion."], "on_the_method": {"known_error": "We have no test on crystals of molecules or on bands as narrow as its electrons' and holes', whose masses depend strongly on the functional, and whose real carriers often hop as small polarons."}}, "run_times": {"this_property": ["r²SCAN+rVV10 single point with band energies, 4 runs (68 atoms, 18 k-points): from 12 s (bands at 55 k-points) to 89 s (bands at 320 k-points) on 16 vCPUs, summing to 2.9 min.", "BoltzTraP2, band interpolation and Boltzmann transport (68 atoms, 6 bands, 306 irreducible k-points): 4 s on 4 vCPUs (AMD EPYC).", "Together these used 46 vCPU-minutes."]}}